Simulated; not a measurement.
{"formula": "YCmS3", "space_group": "Cmcm", "property": "refractive index and optical absorption", "method": {"name": "r²SCAN by independent particles, moved to HSE06's gap, without excitons, local fields, phonons or spin–orbit coupling", "program": "dft", "known_error": "We have no test on magnets, and in our tests on 54 other crystals with direct gaps over 1.2 eV, it missed the refractive index measured below the gap by 3% on average."}, "notes": ["In a magnet one shift for all transitions is crude, and those within an ion's own shell, which colour many such crystals, are missing. If p, d or f levels of Cm form a band edge, spin–orbit coupling mixes them, which can brighten a weak or forbidden transition, though not one that parity forbids, and can shrink the spread between polarisations. r²SCAN misplaces the f levels of Cm, so the transitions from or to them are unreliable.", "The onsets share the error of HSE06's gap. We have no test on such magnets, and in our tests on four magnetic dioxides of actinides HSE06 missed the measured gap by 0.3 eV on average.", "The remaining notes are on the crystal's structure and ground state.", "Nearly all the compounds of Cm from which the hull is built are copies of like elements' compounds, so a missing competing phase is likelier than usual.", "The gap in r²SCAN is typically 20 to 30% too narrow, by our tests.", "r²SCAN can choose the wrong magnetic order, or give one to a crystal that really has none."], "caution": "Some of these results are doubtful; see the notes after them.", "values": {"refractive_index_at_long_wavelengths": 2.58, "electronic_permittivity": 6.67, "refractive_index_at_589_nm": 2.79, "refractive_index_at_589_nm_by_polarisation": {"along a": 2.86, "along b": 2.77, "along c": 2.72}, "birefringence_at_long_wavelengths": 0.105, "birefringence_at_589_nm": 0.138, "abbe_number": null, "onset_of_direct_absorption_at_1_per_μm_eV": 2.64, "onset_above_band_gap_eV": 0.99, "onset_of_direct_absorption_at_10_per_μm_eV": 3.18, "direct_absorption_at_589_nm_per_μm": 0.02, "efficiency_of_an_ideal_solar_cell_0.5_μm_thick_by_direct_absorption_percent": 7.6}, "structure": {"cell": {"a": 3.868, "b": 12.691, "c": 9.564}, "sites": [["Y", "4a", 0, 0, 0], ["Cm", "4c", 0, 0.2512, 0.25], ["S", "4c", 0, 0.9059, 0.25], ["S", "8f", 0, 0.3559, 0.5679]], "relaxed_in": "r²SCAN", "starting_structure": "a guess, made by putting other elements into another crystal's structure, with its cell estimated from like compounds, by learned potentials and a fit to DFT's volumes"}, "ground_state": {"method": "r²SCAN", "program": "dft", "energy_above_hull_meV_per_atom": 13, "magnetic_order": "antiferromagnetic"}, "notes_on_the_results": {"notes": ["Every transition is moved up by 0.50 eV, which makes the least direct gap 2.07 eV, as in HSE06. The band gap in HSE06 is 1.65 eV, and without phonons nothing is absorbed between the two.", "The transition across r²SCAN's least direct gap is forbidden or nearly so: its Kane energy 2|p|²/m is under 0.01 eV. The first transition at that point whose mean Kane energy is 1 eV or more lies 1.91 eV higher.", "Direct absorption that is under 1 per μm, but can still matter in a thick piece, begins at the least direct gap of 2.07 eV.", "Some polarisation reaches 1 per μm at 2.51 eV, and at 2.68 eV all of them do, a spread of 0.17 eV. By axis, it is first reached at 2.68 eV along a, 2.54 eV along b and 2.51 eV along c.", "Up to 9 eV, the mean ε₂, smoothed by 0.1 eV, has a peak of 9.2 at 5.5 eV.", "Light of 589 nm lies above the direct gap, so the index there is the real part of a complex one, which we haven't tested and which can change fast with the wavelength. The mean index rises by 0.2168 from 656 to 486 nm, for an Abbe number of 8.2, which doesn't count, since the crystal absorbs at or near those wavelengths.", "Sunlight (AM1.5G) offers 24.1 mA/cm² above the band gap of 1.65 eV, of which a film 500 nm thick on a mirror, with no reflection at its front, absorbs 6.3 by direct transitions. With only the radiative loss of a perfect absorber with that gap, a film's efficiency would be 7.6%. With so indirect a gap a real film also absorbs with a phonon's help, as silicon does, and could be far more efficient."]}, "run_times": {"this_property": ["HSE06 single point with band energies (20 atoms, 20 k-points, bands at 5 k-points, spin-polarised): 11 min on 16 vCPUs (Intel Xeon).", "PBEsol+U single point (20 atoms, 6 k-points, spin-polarised): 18 s on 4 vCPUs (Intel Xeon).", "HSE06 single point (20 atoms, 20 k-points, spin-polarised): 4.4 min on 16 vCPUs (Intel Xeon).", "r²SCAN single point with independent-particle optics, 2 runs (20 atoms, 96 k-points, spin-polarised): 54 s (1 k-point for the optics, 102 empty bands) and 38 min (155 empty bands, k·p interpolation between the k-points) on 16 vCPUs (Intel Xeon).", "Together these used 15 vCPU-hours."]}}